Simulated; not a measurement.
{"formula": "BaGd2O4", "space_group": "Fd-3m", "property": "magnetic ground state among collinear orders", "method": {"name": "r²SCAN", "program": "dft", "known_error": "On compounds whose moments are Gd's in our tests, it told rightly whether a magnet has a net moment or is an antiferromagnet in 74 of 88, and gave a net moment to 14 of the 68 antiferromagnets. Its competing phases and elements may have used one too. Put on one zero, their energies agreed within 0.13 meV per atom in nine of ten, but about one magnetic run in fifty ended in another state."}, "notes": ["The moments are spins alone, and a site's is that within a sphere whose radius is about 0.4 of its atom's shortest bond.", "The gap in r²SCAN is typically 20 to 30% too narrow, by our tests."], "caution": "Some of these results are doubtful; see the notes after them.", "values": {"magnetic_order": "antiferromagnetic", "kind_of_order_is_decided_in_this_method": true, "net_moment_μB_per_formula_unit": 0.0, "site_moments_μB": {"Gd": [6.86, -6.86]}, "list_of_orders": [{"order": "the ground state's order (spins opposed in 2/3 of the Gd–Gd pairs at 3.57 Å and 2/3 at 6.18 Å)", "energy_meV_per_magnetic_atom": -4.2}, {"order": "spins opposed in 2/3 of the Gd–Gd pairs at 3.57 Å and 1/3 at 6.18 Å", "energy_meV_per_magnetic_atom": -4.2}, {"order": "spins opposed in half of the Gd–Gd pairs at 3.57 Å and half at 6.18 Å", "energy_meV_per_magnetic_atom": -3.2}, {"order": "spins opposed in 1/3 of the Gd–Gd pairs at 3.57 Å and 2/3 at 6.18 Å", "energy_meV_per_magnetic_atom": -2.1}, {"order": "parallel spins", "energy_meV_per_magnetic_atom": 0}]}, "structure": {"origin_choice": 2, "cell": {"a": 10.088}, "sites": [["Ba", "8a", 0.125, 0.125, 0.125], ["Gd", "16d", 0.5, 0.5, 0.5], ["O", "32e", 0.2698, 0.2698, 0.2698]], "relaxed_in": "r²SCAN", "starting_structure": "a calculated one from the Open Quantum Materials Database"}, "ground_state": {"method": "r²SCAN", "program": "dft", "energy_above_hull_meV_per_atom": 28}, "notes_on_the_results": {"notes": ["By their coarse meshes of k-points, the list's energies can be several meV off.", "The crystal lies 28 meV per atom above another structure of this formula, one from the Materials Project in space group Pnma.", "Spins are opposed in 2/3 of the Gd–Gd pairs at 3.57 Å. The spins form alternating (100) layers, 2.5 Å apart.", "This is the lowest state found from five collinear starts. The list's distances and energies, per Gd, are from rougher runs with fewer k-points, on the structure relaxed from parallel spins. With the full k-points, and relaxed only where that promised a gain, this state lies 4.2 meV per Gd below parallel spins. Relaxing this order promised next to no gain, so its structure is the one to which the parallel start relaxed."]}}